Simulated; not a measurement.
{"formula": "Mg3CdTe4", "space_group": "P-43m", "property": "a dopant's or impurity's charge states, levels and formation energy", "of": {"defect": "Sn on Te's site"}, "series": ["Guests on Te's site in Mg3CdTe4 (P-43m)", "Sn on Te's site in different crystals"], "results": {"r²SCAN+rVV10": {"method": {"name": "r²SCAN+rVV10 supercell at one k-point, searched from several starting structures in PBEsol, corrected for its size, and set against HSE06's band edges, with the energies of the states that are stable or nearly so from a larger supercell of 96 atoms", "program": "VASP 6.6.1 for the supercells and the alignment of the band edges, and our DFT code for the host's permittivities, gap in HSE06 and competing phases, with our own scripts for the search, the relaxations and the size correction", "known_error": "As it's run here, against 16 measured levels of s and p elements on a site (12 in Si or Ge), this method was 0.09 eV off on average, or 7% of the gap (34% at worst), where guessing mid-gap is 31% off. That passed our mark. It gave no value for 2 more. The tests of the method as it's run here weren't blind: the calculation, and our rules for which values count, were refined after results on those cases had been seen, though nothing was fitted to them. Formation energies were checked only for 8 interstitial 3d metals in Si, and were 0.43 eV (16%) from measured ones on average, and mostly too low.", "formation_energies": "They are VASP's, all raised by 0.01 eV, which is our DFT code's difference from it on single points at a charge of 0, each with its own elements. That is because VASP's PAW files here are lighter."}, "values": {"host_band_gap_in_HSE06_eV": 2.75, "stable_charges": [4, 2, 0, -1, -2], "further_charges_may_be_stable": true, "transition_levels": [{"charges": "+4/+2", "above_valence_band_eV": 0.4, "below_conduction_band_eV": 2.35}, {"charges": "+2/0", "above_valence_band_eV": 0.93, "below_conduction_band_eV": 1.82}, {"charges": "0/-1", "above_valence_band_eV": 1.73, "below_conduction_band_eV": 1.03}, {"charges": "-1/-2", "above_valence_band_eV": 2.46, "below_conduction_band_eV": 0.3}], "formation_energy_with_fermi_level_at_valence_band_top_eV": {"+4": -0.07, "+3": 0.67, "+2": 0.74, "+1": 1.81, "0": 2.6, "-1": 4.33, "-2": 6.79}, "formation_energy_with_fermi_level_in_mid_gap_eV": 2.6, "growth_for_these_energies": {"favours_the_defect": "most", "chemical_potentials_from_elements_at_0_K_eV": {"Sn": 0.0, "Te": -1.03}, "in_equilibrium_with": ["elemental Cd", "elemental Sn", "solid CdTe from the Materials Project"]}, "unpaired_electrons": {"+4": 0, "+2": 0, "0": 2, "-1": 1, "-2": 0}, "capture_of_a_carrier": {"charge_before": 2, "captures": "electron", "zero_phonon_line_eV": 1.68, "relaxation_energy_eV": 0.92, "mean_phonon_energy_meV": null, "huang_rhys_factor": null, "classical_barrier_to_nonradiative_capture_eV": null, "emission_peak_if_radiative_eV": 0.76, "emission_width_at_300_K_eV": null}}, "bader_charges": {"method": "Bader's partition of r²SCAN+rVV10's density in our DFT code, on VASP's structures and spins, in units of e. They are usually much smaller than formal charges.", "by_the_cell's_charge": {"+4": {"guest": 0.72, "atom_that_it_replaces": -1.36, "nearest_neighbours": [{"element": "Mg", "count": 1, "mean_charge": 1.65, "in_the_perfect_crystal": 1.6}, {"element": "Te", "count": 3, "mean_charge": -1.13, "in_the_perfect_crystal": -1.36}]}, "+2": {"guest": 0.29, "atom_that_it_replaces": -1.36, "nearest_neighbours": [{"element": "Mg", "count": 1, "mean_charge": 1.59, "in_the_perfect_crystal": 1.6}, {"element": "Cd", "count": 1, "mean_charge": 0.2, "in_the_perfect_crystal": 0.62}, {"element": "Te", "count": 2, "mean_charge": -1.26, "in_the_perfect_crystal": -1.36}]}, "0": {"guest": -1.02, "atom_that_it_replaces": -1.36, "nearest_neighbours": [{"element": "Mg", "count": 3, "mean_charge": 1.56, "in_the_perfect_crystal": 1.6}, {"element": "Cd", "count": 1, "mean_charge": 0.43, "in_the_perfect_crystal": 0.62}]}, "−1": {"guest": -1.45, "atom_that_it_replaces": -1.36, "nearest_neighbours": [{"element": "Mg", "count": 3, "mean_charge": 1.55, "in_the_perfect_crystal": 1.6}, {"element": "Cd", "count": 1, "mean_charge": 0.37, "in_the_perfect_crystal": 0.62}]}, "−2": {"guest": -1.82, "atom_that_it_replaces": -1.36, "nearest_neighbours": [{"element": "Mg", "count": 3, "mean_charge": 1.53, "in_the_perfect_crystal": 1.6}, {"element": "Cd", "count": 1, "mean_charge": 0.29, "in_the_perfect_crystal": 0.62}]}}}, "second_code": {"method": "Our DFT code repeated the stable states in r²SCAN+rVV10 as single points on VASP's structures and spins, with its own PAW files and its own energies of the elements. It then searched each for a lower electronic state, with the spin free and the atoms held. The structures, the band edges, any change in a larger supercell and any hydrogen-like estimate are taken from the first calculation, so those aren't checked.", "levels_above_valence_band": {"(+4/+2)": {"VASP_eV": 0.4, "dft_eV": 0.43, "difference_as_percent_of_the_gap": 1.0}, "(+2/0)": {"VASP_eV": 0.93, "dft_eV": 0.95, "difference_as_percent_of_the_gap": 0.6}, "(0/−1)": {"VASP_eV": 1.73, "dft_eV": 1.74, "difference_as_percent_of_the_gap": 0.5}, "(−1/−2)": {"VASP_eV": 2.46, "dft_eV": 2.47, "difference_as_percent_of_the_gap": 0.5}}, "formation_energy_from_the_elements_in_mid_gap": {"VASP_eV": 3.63, "dft_eV": 3.63, "difference_as_percent": 0.2}, "search_by_charge": {"+4": "It found no state more than 0.05 eV lower.", "+2": "It found no state more than 0.05 eV lower.", "0": "It found no state more than 0.05 eV lower.", "−1": "It found no state more than 0.05 eV lower.", "−2": "It found no state more than 0.05 eV lower."}}, "g0w0": {"method": "Our DFT code ran G₀W₀ from r²SCAN, without spin–orbit coupling, on the host's own cell, with a k-mesh of 3×3×3, and on the defect's closed shells, with the supercell's 48 sites and one k-point. A closed shell's quasiparticle gives the level with the atoms held, and our own code corrects that for the cell's size, taking its charge as a point. VASP's energy of the relaxation that follows is added where an electron leaves, and subtracted where one arrives. A level that takes several electrons at once is the mean of its steps. These levels weren't converged in the cell's size or checked against measurements, and a d or f level can depend strongly on the functional from which G₀W₀ starts.", "host's_gap_eV": 3.29, "levels": {"(+4/+2)": {"r²SCAN+rVV10's_level_as_percent_of_HSE06's_gap": 15, "G₀W₀'s_level_above_its_valence_band_eV": 0.63, "as_percent_of_its_gap": 19, "steps": [{"from_charge": 4, "to_charge": 3, "G₀W₀'s_level_with_the_atoms_held_eV": 1.51, "r²SCAN+rVV10's_relaxation_energy_eV": 0.88, "change_in_a_larger_supercell_eV": 0.47}, {"from_charge": 2, "to_charge": 3, "G₀W₀'s_level_with_the_atoms_held_eV": -0.29, "r²SCAN+rVV10's_relaxation_energy_eV": 0.53, "doubt": "Relaxed from its copy nearest the initial structure, the final state lies 0.08 eV higher in this supercell, so the relaxation energy is unsure by at least that difference.", "change_in_a_larger_supercell_eV": -0.07}]}, "(−1/−2)": {"r²SCAN+rVV10's_level_as_percent_of_HSE06's_gap": 89, "G₀W₀'s_level_above_its_valence_band_eV": 2.85, "as_percent_of_its_gap": 87, "steps": [{"from_charge": -2, "to_charge": -1, "G₀W₀'s_level_with_the_atoms_held_eV": 2.48, "r²SCAN+rVV10's_relaxation_energy_eV": 0.35, "change_in_a_larger_supercell_eV": 0.01}]}}}}, "HSE06": {"method": {"name": "HSE06 supercell at one k-point, with the atoms relaxed from where r²SCAN+rVV10 left them after a search in PBEsol, and corrected for its size, with r²SCAN+rVV10's changes of energy in a larger supercell of 96 atoms", "program": "Our DFT code, after the semilocal runs in VASP 6.6.1, with our own scripts for the search, the relaxations and the size correction", "known_error": "As it's run here, against 18 measured levels of s and p elements on a site (13 in Si or Ge), this method was 0.08 eV off on average, or 9% of the gap (36% at worst), and mostly too high, where guessing mid-gap is 32% off. That passed our mark. The tests of the method as it's run here weren't blind: the calculation, and our rules for which values count, were refined after results on those cases had been seen, though nothing was fitted to them."}, "values": {"host_band_gap_eV": 2.75, "stable_charges": [4, 2, 0, -1, -2], "further_charges_may_be_stable": true, "transition_levels": [{"charges": "+4/+2", "above_valence_band_eV": 0.46, "below_conduction_band_eV": 2.29}, {"charges": "+2/0", "above_valence_band_eV": 1.0, "below_conduction_band_eV": 1.75}, {"charges": "0/-1", "above_valence_band_eV": 1.7, "below_conduction_band_eV": 1.05}, {"charges": "-1/-2", "above_valence_band_eV": 2.41, "below_conduction_band_eV": 0.34}]}}, "DD-RSH-CAM": {"method": {"name": "DD-RSH-CAM supercell at one k-point, with the atoms relaxed from where r²SCAN+rVV10 left them after a search in PBEsol, and corrected for its size, with r²SCAN+rVV10's changes of energy in a larger supercell of 96 atoms", "program": "Our DFT code, after the semilocal runs in VASP 6.6.1, with our own scripts for the search, the relaxations and the size correction", "known_error": "As it's run here, against 16 measured levels of s and p elements on a site (13 in Si or Ge), this method was 0.10 eV off on average, or 10% of the gap (42% at worst), and mostly too high, where guessing mid-gap is 31% off. That passed our mark. It gave no value for 2 more. The tests of the method as it's run here weren't blind: the calculation, and our rules for which values count, were refined after results on those cases had been seen, though nothing was fitted to them."}, "values": {"host_band_gap_eV": 3.36, "stable_charges": [4, 2, 0, -1, -2], "further_charges_may_be_stable": true, "transition_levels": [{"charges": "+4/+2", "above_valence_band_eV": 0.76, "below_conduction_band_eV": 2.6}, {"charges": "+2/0", "above_valence_band_eV": 1.3, "below_conduction_band_eV": 2.05}, {"charges": "0/-1", "above_valence_band_eV": 2.03, "below_conduction_band_eV": 1.32}, {"charges": "-1/-2", "above_valence_band_eV": 2.75, "below_conduction_band_eV": 0.6}]}}}, "agreement": "The functionals r²SCAN+rVV10, HSE06 and DD-RSH-CAM agree that this defect can turn positive (a donor level) or negative (an acceptor level), and that it is stable at a charge of +4, +2, 0, −1 and −2. A level counts here however deep it is, and needn't dope the crystal. Further charges may be stable in each. Of the levels that can be compared, (+4/+2) differs most: r²SCAN+rVV10, HSE06 and DD-RSH-CAM put it 15%, 17% and 23% of the way up their gaps, and differ by 8% of the gap. These results aren't independent: the hybrids start from r²SCAN+rVV10's structures and spins, or from each other's, and try no other charge, and r²SCAN+rVV10 takes HSE06's band edges.", "formation_energy_from_the_elements_in_mid_gap": {"about": "The guest comes from its element at 0 K, and any atom that it replaces returns to its own, so no compound limits their chemical potentials. The Fermi level is in the middle of HSE06's gap, and each method has its own lowest charge there. The elements have r²SCAN's structures and magnetic orders in each method, but for weak moments and moves worth under 0.05 eV, and any change that r²SCAN found in a larger supercell is added in each. Unless it's noted otherwise, the r²SCAN and rev-vdW-DF2 values are VASP's, shifted by our DFT code's difference from it on single points in r²SCAN. The HSE06 value comes from the same code and supercells as its levels, with no dispersion forces. The rev-vdW-DF2 value comes from single points in VASP on r²SCAN's structures and spins, at each charge within 0.5 eV of the lowest in r²SCAN. HSE06's and rev-vdW-DF2's formation energies haven't been checked against measurements.", "r²SCAN+rVV10": {"program": "VASP, shifted towards our DFT code", "charge": 0, "energy_eV": 3.63}, "HSE06": {"program": "our DFT code", "charge": 0, "energy_eV": 3.76, "by_charge_with_fermi_level_at_valence_band_top_eV": {"+4": 0.84, "+2": 1.76, "0": 3.76, "−1": 5.46, "−2": 7.87}}, "rev-vdW-DF2": {"program": "VASP, shifted towards our DFT code", "charge": 0, "energy_eV": 3.34}, "agreement": {"on_the_sign": "they agree", "spread_eV": 0.42, "spread_as_percent_of_the_mean_size": 12}}, "explaining_quantities": {"about": "These are for the first supercell, and the charges that came out stable, except those whose energy is only an estimate. Each functional relaxes from the last one's structure, and stops once it's predicted to gain under 8 meV more (16 in r²SCAN, after its first step), so distances may be a few hundredths of an Å off its own minimum, or still the last one's. One k-point can split bonds that should be equal, by as much as 6% for a soft centre in a narrow gap, and so a splitting of that size doesn't show a real distortion. A guest's move off its site may be false too. Orbitals are Kohn–Sham ones at the supercell's one k-point, which misses the band edges, and count from that functional's own valence-band top with no correction for the cell's charge, so they aren't transition levels. The nearest atoms needn't all be bonded.", "host_band_edges_on_r²SCAN+rVV10's_structure_with_the_mean_potentials_aligned": {"r²SCAN+rVV10": {"valence_band_top_eV": 0.0, "conduction_band_bottom_eV": 2.4}, "HSE06": {"valence_band_top_eV": -0.29, "conduction_band_bottom_eV": 2.46}}, "host_static_permittivity_in_r²SCAN_principal_values": [7.9, 7.9, 7.9], "r²SCAN+rVV10": {"moments_and_shares": "within VASP's atomic spheres", "nearest_atoms_of_the_replaced_atom_Å": {"Mg": [2.78, 2.79, 2.79], "Cd": [2.83]}, "by_charge": {"+4": {"nearest_atoms_Å": {"Te": [2.97, 2.98, 3.0], "Mg": [3.38]}, "guest_off_its_site_Å": 2.1, "largest_move_of_a_host_atom_Å": 2.69, "the_cell's_moment_μB": 0, "highest_filled_orbital": {"eV": -0.41, "percent_on_the_guest": 0}, "lowest_empty_orbital": {"eV": 1.86, "percent_on_the_guest": 39}}, "+2": {"nearest_atoms_Å": {"Cd": [2.83], "Te": [2.92, 2.93], "Mg": [3.05]}, "guest_off_its_site_Å": 2.0, "largest_move_of_a_host_atom_Å": 2.16, "the_cell's_moment_μB": 0, "highest_filled_orbital": {"eV": 0.24, "percent_on_the_guest": 24}, "lowest_empty_orbital": {"eV": 1.99, "percent_on_the_guest": 35}}, "0": {"no_atom_moved_in_this_functional": true, "nearest_atoms_Å": {"Cd": [2.75], "Mg": [2.87, 2.88, 2.95]}, "guest_off_its_site_Å": 0.08, "largest_move_of_a_host_atom_Å": 0.31, "the_cell's_moment_μB": 2, "moment_on_the_guest_μB": 0.57, "highest_filled_orbital": {"eV": 0.63, "percent_on_the_guest": 45}, "lowest_empty_orbital": {"eV": 1.52, "percent_on_the_guest": 56}}, "-1": {"no_atom_moved_in_this_functional": true, "nearest_atoms_Å": {"Cd": [2.71], "Mg": [2.72, 2.79, 2.8]}, "guest_off_its_site_Å": 0.25, "largest_move_of_a_host_atom_Å": 0.25, "the_cell's_moment_μB": 1, "moment_on_the_guest_μB": 0.29, "highest_filled_orbital": {"eV": 1.08, "percent_on_the_guest": 55}, "lowest_empty_orbital": {"eV": 1.94, "percent_on_the_guest": 58}}, "-2": {"no_atom_moved_in_this_functional": true, "nearest_atoms_Å": {"Mg": [2.67, 2.67, 2.67], "Cd": [2.69]}, "guest_off_its_site_Å": 0.28, "largest_move_of_a_host_atom_Å": 0.42, "the_cell's_moment_μB": 0, "highest_filled_orbital": {"eV": 1.55, "percent_on_the_guest": 57}, "lowest_empty_orbital": {"eV": 3.27, "percent_on_the_guest": 1}}}}, "HSE06": {"moments_and_shares": "Hirshfeld's and Voronoi's, in our DFT code", "nearest_atoms_of_the_replaced_atom_Å": {"Mg": [2.78, 2.79, 2.79], "Cd": [2.83]}, "by_charge": {"+4": {"nearest_atoms_Å": {"Te": [2.94, 2.94, 2.96], "Mg": [3.33]}, "guest_off_its_site_Å": 2.16, "largest_move_of_a_host_atom_Å": 2.7, "the_cell's_moment_μB": 0, "highest_filled_orbital": {"eV": -0.43, "percent_on_the_guest": 0}, "lowest_empty_orbital": {"eV": 2.33, "percent_on_the_guest": 21}}, "+2": {"nearest_atoms_Å": {"Cd": [2.83], "Te": [2.9, 2.91], "Mg": [3.1]}, "guest_off_its_site_Å": 2.01, "largest_move_of_a_host_atom_Å": 2.16, "the_cell's_moment_μB": 0, "highest_filled_orbital": {"eV": 0.35, "percent_on_the_guest": 22}, "lowest_empty_orbital": {"eV": 2.47, "percent_on_the_guest": 20}}, "0": {"no_atom_moved_in_this_functional": true, "nearest_atoms_Å": {"Cd": [2.75], "Mg": [2.87, 2.88, 2.95]}, "guest_off_its_site_Å": 0.08, "largest_move_of_a_host_atom_Å": 0.31, "the_cell's_moment_μB": 2, "moment_on_the_guest_μB": 1.07, "highest_filled_orbital": {"eV": 0.7, "percent_on_the_guest": 36}, "lowest_empty_orbital": {"eV": 1.91, "percent_on_the_guest": 42}}, "-1": {"no_atom_moved_in_this_functional": true, "nearest_atoms_Å": {"Cd": [2.71], "Mg": [2.72, 2.79, 2.8]}, "guest_off_its_site_Å": 0.25, "largest_move_of_a_host_atom_Å": 0.25, "the_cell's_moment_μB": 1, "moment_on_the_guest_μB": 0.54, "highest_filled_orbital": {"eV": 1.12, "percent_on_the_guest": 38}, "lowest_empty_orbital": {"eV": 2.34, "percent_on_the_guest": 41}}, "-2": {"nearest_atoms_Å": {"Mg": [2.67, 2.67, 2.67], "Cd": [2.68]}, "guest_off_its_site_Å": 0.27, "largest_move_of_a_host_atom_Å": 0.42, "the_cell's_moment_μB": 0, "highest_filled_orbital": {"eV": 1.56, "percent_on_the_guest": 38}, "lowest_empty_orbital": {"eV": 3.73, "percent_on_the_guest": 1}}}}, "DD-RSH-CAM": {"moments_and_shares": "Hirshfeld's and Voronoi's, in our DFT code", "nearest_atoms_of_the_replaced_atom_Å": {"Mg": [2.78, 2.78, 2.78], "Cd": [2.84]}, "by_charge": {"+4": {"nearest_atoms_Å": {"Te": [2.94, 2.94, 2.95], "Mg": [3.33]}, "guest_off_its_site_Å": 2.16, "largest_move_of_a_host_atom_Å": 2.7, "the_cell's_moment_μB": 0, "highest_filled_orbital": {"eV": -0.44, "percent_on_the_guest": 0}, "lowest_empty_orbital": {"eV": 2.86, "percent_on_the_guest": 20}}, "+2": {"nearest_atoms_Å": {"Cd": [2.85], "Te": [2.88, 2.9], "Mg": [3.1]}, "guest_off_its_site_Å": 2.03, "largest_move_of_a_host_atom_Å": 2.17, "the_cell's_moment_μB": 0, "highest_filled_orbital": {"eV": 0.45, "percent_on_the_guest": 24}, "lowest_empty_orbital": {"eV": 3.05, "percent_on_the_guest": 20}}, "0": {"nearest_atoms_Å": {"Cd": [2.79], "Mg": [2.89, 2.9, 2.97]}, "guest_off_its_site_Å": 0.09, "largest_move_of_a_host_atom_Å": 0.3, "the_cell's_moment_μB": 2, "moment_on_the_guest_μB": 1.09, "highest_filled_orbital": {"eV": 0.86, "percent_on_the_guest": 38}, "lowest_empty_orbital": {"eV": 2.51, "percent_on_the_guest": 42}}, "-1": {"nearest_atoms_Å": {"Cd": [2.72], "Mg": [2.72, 2.8, 2.81]}, "guest_off_its_site_Å": 0.23, "largest_move_of_a_host_atom_Å": 0.24, "the_cell's_moment_μB": 1, "moment_on_the_guest_μB": 0.54, "highest_filled_orbital": {"eV": 1.23, "percent_on_the_guest": 38}, "lowest_empty_orbital": {"eV": 2.88, "percent_on_the_guest": 41}}, "-2": {"nearest_atoms_Å": {"Mg": [2.68, 2.68, 2.68], "Cd": [2.69]}, "guest_off_its_site_Å": 0.26, "largest_move_of_a_host_atom_Å": 0.41, "the_cell's_moment_μB": 0, "highest_filled_orbital": {"eV": 1.66, "percent_on_the_guest": 39}, "lowest_empty_orbital": {"eV": 4.36, "percent_on_the_guest": 1}}}}}, "structure": {"host": {"relaxed_in": "r²SCAN+rVV10", "relaxed_by": "our DFT code", "cell": {"a": 6.458}, "sites": [["Mg", "3c", 0, 0.5, 0.5], ["Cd", "1a", 0, 0, 0], ["Te", "4e", 0.2529, 0.2529, 0.2529]], "starting_structure": "an ordered model of a disordered alloy, made by putting other elements into a structure from the Materials Project or the Crystallography Open Database and relaxing it with the learned potential PET-OMat"}, "defect_in_r²SCAN+rVV10": {"supercell_vectors_Å": [[6.458, -6.458, 6.458], [6.458, -6.458, -6.458], [6.458, 12.917, 0.0]], "the_16_nearest_atoms_from_the_guest_by_charge_Å": {"+4": [["Te", -1.94, 2.01, -1.02], ["Te", -1.96, -1.03, 2.0], ["Te", 1.17, 1.95, 1.96], ["Mg", -1.79, 1.99, 2.06], ["Cd", -0.64, -3.14, -3.08], ["Mg", -3.62, 0.39, -2.72], ["Mg", 3.25, 0.67, -3.11], ["Mg", 3.25, -3.15, 0.73], ["Cd", -0.26, 3.7, -2.72], ["Mg", -3.64, -2.79, 0.43], ["Cd", -0.36, -2.81, 3.65], ["Mg", 2.92, 3.66, 0.41], ["Mg", 2.96, 0.45, 3.64], ["Te", -1.92, -1.08, -4.38], ["Te", -1.92, -4.42, -1.03], ["Te", 4.49, 1.91, -1.07]], "+2": [["Cd", -1.12, 2.4, -1.0], ["Te", -2.59, -1.27, 0.42], ["Te", 0.44, -1.26, -2.61], ["Mg", 2.16, -0.21, 2.14], ["Mg", 2.09, -3.04, -1.18], ["Mg", -1.2, -3.04, 2.13], ["Te", 0.28, -1.35, 3.77], ["Te", 3.79, -1.39, 0.27], ["Mg", -1.39, 3.72, 2.32], ["Te", 0.45, -4.56, 0.48], ["Mg", 2.39, 3.7, -1.41], ["Mg", -4.35, 0.21, 2.05], ["Mg", 2.08, 0.22, -4.34], ["Te", -3.09, 2.16, -3.03], ["Te", -2.78, 1.82, 3.67], ["Te", 3.76, 1.83, -2.83]], "0": [["Cd", -1.88, -1.4, -1.45], ["Mg", 1.76, -1.53, 1.67], ["Mg", 1.76, 1.67, -1.56], ["Mg", -1.82, 1.64, 1.63], ["Te", -0.16, -3.1, -3.13], ["Te", -0.05, -3.1, 3.16], ["Te", -0.03, 3.16, 3.17], ["Te", 0.01, 3.17, -3.16], ["Te", 3.21, -3.22, 0.03], ["Te", 3.2, 0.01, -3.26], ["Te", 3.24, 3.29, 0.09], ["Te", 3.26, 0.08, 3.31], ["Te", -3.39, 3.25, 0.03], ["Te", -3.42, -3.24, 0.06], ["Te", -3.4, 0.07, 3.27], ["Te", -3.42, 0.11, -3.29]], "-1": [["Cd", -1.38, -1.75, -1.53], ["Mg", -1.59, 1.59, 1.52], ["Mg", 1.9, 1.35, -1.54], ["Mg", 1.84, -1.65, 1.31], ["Te", 0.19, 3.06, 3.14], ["Te", 0.24, 2.94, -3.26], ["Te", -3.16, -0.1, 3.14], ["Te", 0.22, -3.31, 3.01], ["Te", -3.25, 3.14, -0.09], ["Te", -3.11, -0.18, -3.32], ["Te", 3.41, -0.17, 3.11], ["Te", 3.46, 3.09, -0.05], ["Te", -3.16, -3.48, -0.08], ["Te", 3.41, -0.16, -3.34], ["Te", 0.1, -3.43, -3.36], ["Te", 3.43, -3.44, -0.08]], "-2": [["Mg", -1.79, 1.4, 1.42], ["Mg", 1.37, 1.39, -1.82], ["Mg", 1.38, -1.79, 1.42], ["Cd", -1.52, -1.55, -1.58], ["Te", 3.05, 3.06, -0.22], ["Te", 3.07, -0.2, 3.08], ["Te", -0.2, 3.08, 3.08], ["Te", 3.05, -3.44, -0.15], ["Te", -3.47, 3.04, -0.15], ["Te", 3.06, -0.13, -3.5], ["Te", -3.49, -0.14, 3.08], ["Te", -0.14, 3.06, -3.52], ["Te", -0.15, -3.51, 3.08], ["Te", -3.42, -3.42, -0.23], ["Te", -3.41, -0.23, -3.45], ["Te", -0.21, -3.43, -3.46]]}}}, "notes": {"on all the methods": ["Charges from +4 to −2 were calculated, in a supercell of 48 atoms whose images lie 11.2 Å apart. There, at one mean-value k-point, away from Γ, VASP relaxed 118 defect structures with PBEsol, and then, with r²SCAN+rVV10, the best at each charge that the defect held. A relaxation stops, often at its first step in the second functional, once it is predicted to gain under 4 meV more in the first or 8 meV in the second (16 after its first step), and that gain is counted. One that runs out of steps may have up to 50 meV left. The size correction (after Kumagai and Oba) uses a static permittivity of 7.9. Of the structures in PBEsol, 60 began from random distortions, at charges of +4, +3, +2, +1, 0, −1 and −2, and one of these came to no usable end. Where PBEsol left other forms near the best there, the lowest few were relaxed in r²SCAN+rVV10 too. Last, eleven in PBEsol began from the best structure of a nearby charge, which led to a lower state at a charge of +2. That stage, with its finds carried to nearby charges, lowered the first supercell's own state by 0.12 eV at +3 and 0.38 eV at +2. Since the first supercell's size can decide between close structures, three more of them, at a charge of +4, were relaxed in r²SCAN+rVV10 in a larger one too. So was one that came of relaxing a winner's structure at a nearby charge in the first supercell, at a charge of +3. For the charge +4 such a structure lies 0.28 eV (10% of HSE06's gap) below the earlier choice there, and 0.08 eV above it in the first supercell. It takes that one's place in both cells. A structure that was replaced didn't go on to the hybrids, in which it could be the lower.", "No charge more positive than +4 was calculated, though it may reach one, so a level may be missing, and the formation energy too high.", "At a charge of +2 and +4 it has moved so far that it is really an interstitial beside a vacancy.", "Only the nearest neighbours are listed, so longer bonds may be left out.", "Every value leaves out spin–orbit coupling, which in r²SCAN+rVV10 narrows the host's gap by 0.26 eV (11%).", "The host was relaxed with its symmetry kept. On a coarser k-mesh that both codes took, VASP's gap with the supercell's PAW files differs from our DFT code's in HSE06 by −0.081 eV (−3.0%), and in DD-RSH-CAM by −0.085 eV (−2.5%). The conduction-band bottom is set by our DFT code's gap, so depths below it from VASP's cells would change by as much against VASP's own.", "DD-RSH-CAM's share of exact exchange comes from the electronic permittivity in r²SCAN, and wasn't made self-consistent. Fitted to the screening in the random-phase approximation on r²SCAN's bands, its inverse range is 1.11 Å⁻¹.", "The search can still miss a lower structure. In 91 settled defects of a random sample, twelve further random starting structures at each charge that they held lowered the least energy at some Fermi level by over 0.1 eV in 11, in r²SCAN's first supercell. The median of those falls was 0.4 eV (17% of the gap), and the largest 1.9 eV. Counting unstable charges too, 27 of 424 states fell by over 0.1 eV. This record's values include no such further random structures.", "At a charge of +3 and +2, the search's last stage replaced its earlier state, for a gain of under 0.5 eV. That earlier state could still be the lower in a larger supercell or a hybrid.", "To scale any error here, 0.1 eV is 3.6% of this crystal's gap in HSE06. The tests and other runs of ours that the methods' notes cite mostly used earlier builds of the programs."], "on r²SCAN+rVV10": ["Aligned by the mean electrostatic potential, HSE06's valence-band top lies 0.29 eV below r²SCAN+rVV10's, and its conduction-band bottom 0.06 eV above r²SCAN+rVV10's, whose gap is 2.40 eV with the supercell's settings. Unless it is said below, a deep level stays put while those edges move, so its depth changes by that edge's shift.", "With r²SCAN+rVV10, VASP also relaxed the states that are stable or nearly so in a larger supercell, of 96 atoms whose images lie 15.8 Å apart, and corrected them likewise. That changed their energies by −0.46 eV at +4, +0.01 eV at +3, −0.06 eV at +2, +0.01 eV at +1, −0.01 eV at 0, 0.00 eV at −1 and +0.02 eV at −2. The results include those changes, while the structures and the relaxation that follows a capture are the first cell's. Any other charge takes the change of the nearest one that was repeated, or of that one's earlier structure where the larger cell chose another. Counting from the valence-band top, and with the structures that the larger cell chose, the first cell alone gave (+4/+2) at 0.20 eV; (+2/0) at 0.91 eV; (0/−1) at 1.71 eV; (−1/−2) at 2.44 eV. A still larger cell might move (+4/+2) by up to as much again, either way.", "The level (+4/+2) takes more than one electron at once (negative U), and there the charge +3 lies 0.34 eV higher. The level (+2/0) takes more than one electron at once (negative U), and there the charge +1 lies 0.14 eV higher.", "At a charge of −2, it has 3 Mg at 2.67 Å and 1 Cd at 2.69 Å, where Te had 3 Mg at 2.79 Å and 1 Cd at 2.83 Å, and lies 0.3 Å off the site. At a charge of −1, with one unpaired electron and 64% of the atoms' spin on one Sn, it has 1 Cd at 2.71 Å and 3 Mg at 2.72 to 2.80 Å, where Te had 3 Mg at 2.79 Å and 1 Cd at 2.83 Å. At a charge of 0, with two unpaired electrons and 63% of the atoms' spin on one Sn, it has 1 Cd at 2.75 Å and 3 Mg at 2.87 to 2.95 Å, where Te had 3 Mg at 2.79 Å and 1 Cd at 2.83 Å. At a charge of +2, it has 1 Cd at 2.83 Å, 2 Te at 2.92 Å and 1 Mg at 3.05 Å, where Te had 3 Mg at 2.79 Å and 1 Cd at 2.83 Å (of which 2 Mg are now 4.60 to 4.63 Å away), and lies 2.0 Å off the site, and one Cd atom has moved 2.2 Å off its site. At a charge of +4, it has 3 Te at 2.97 to 3.00 Å and 1 Mg at 3.38 Å, where Te had 3 Mg at 2.79 Å and 1 Cd at 2.83 Å (of which 2 Mg are now 4.55 to 4.59 Å away and 1 Cd is now 4.44 Å away), and lies 2.1 Å off the site, and one Mg atom has moved 2.7 Å away from the defect's site.", "These energies put the crystal 1 meV per atom above its competing phases of other formulas, which is within the functional's error, so it is taken as level with them, which narrows the chemical potentials' range or fixes them.", "At a charge of +2 the defect can capture an electron from the conduction-band bottom, which frees 1.68 eV. The atoms then rearrange, by 27.6 amu^½ Å in mass-weighted distance, and give 0.92 eV to phonons, so the emission peaks at 0.76 eV. Of that relaxation, 0.08 eV is the correction for the cell's size, mostly for the ions' polarisation beyond it. The motion and its forces are only those within the cell. An atom moves by 1.5 Å or more, even to the nearest copy of the final structure. Any error in HSE06's gap passes into these energies. So this capture's relaxation may include a step from one well to another, which one pair of parabolas doesn't describe, and no phonon energy, Huang–Rhys factor, barrier or width is given. This capture is at the level (+2/+1), 1.07 eV above the valence-band top and 1.68 eV below the conduction-band bottom. That isn't among the levels above, since the state at a charge of +1 misses being stable by 0.14 eV where it comes nearest. In that state, with one unpaired electron and 64% of the atoms' spin on one Sn, it has 1 Cd at 2.76 Å, 2 Mg at 2.97 to 3.00 Å and 1 Te at 3.08 Å, where Te had 3 Mg at 2.79 Å and 1 Cd at 2.83 Å (of which 1 Mg is now 3.65 Å away), and lies 1.0 Å off the site, and one Cd atom has moved 1.0 Å off its site. In our tests of an earlier version of this method in GaN, emission peaks were 0.15 to 0.9 eV too low, or 4 to 26% of its gap.", "That near the conduction-band bottom, and at so high a charge, (−1/−2) may not lie in the gap at all, given the error of the correction for the cell's size.", "With the Fermi level less than 0.02 eV above the valence-band top its energy is below zero, so it would form until it had pushed the Fermi level back.", "The size correction reaches 3.0 eV in the first supercell, so the energy at a charge of +4 is less sure. HSE06 often makes so wide a gap too narrow, by a few tenths of an eV or, in the widest, by over 2 eV, so levels may lie further from one edge or both than is given, and one just inside the true gap may be missed. The edges' error also passes into the formation energies of charged states, and of those with a shallow or localised carrier.", "The chemical potentials rest on energies at 0 K in r²SCAN+rVV10, by our DFT code, of the elements, the host and any competing phases, each relaxed within its symmetry and searched for lower magnetic states in small cells. Those phases were picked from lists of known and predicted crystals by earlier calculations and learned potentials' estimates, so one may have been missed. Unmeasured cells that seem to be only the host with a little of the guest weren't counted."], "on HSE06": ["Our DFT code then relaxed the perfect cell and eight of the defect's structures in HSE06, on the same lattice but without dispersion forces. The perfect cell's atoms hardly moved. The valence-band top and the gap of 2.75 eV are HSE06's by our DFT code for the crystal's own cell, whose atoms were relaxed likewise, but on a k-mesh and with its symmetry kept. That hardly changed the gap.", "At each structure's end our DFT code searched for a lower electronic state, with the net spin free. The atoms were held in that search, so it can miss a state that is lower only once they have moved. For the states that count it found none more than 0.03 eV lower.", "With r²SCAN+rVV10, VASP also relaxed the states that are stable or nearly so in a larger supercell, of 96 atoms whose images lie 15.8 Å apart, and corrected them likewise. That changed their energies by −0.46 eV at +4, +0.01 eV at +3, −0.06 eV at +2, +0.01 eV at +1, −0.01 eV at 0, 0.00 eV at −1 and +0.02 eV at −2. HSE06 wasn't run in that cell, and its energies at those charges are given the same changes. A still larger cell might move a level by up to as much again, either way. Any other charge takes the change of the nearest one that was repeated, or of that one's earlier structure where the larger cell chose another.", "As the Fermi level rises through the gap, the defect's charge goes from +4 to +2, then 0, then −1, then −2. (+4/+2) lies 0.46 eV above the valence-band top and 2.29 eV below the conduction-band bottom. It takes more than one electron at once (negative U), and there the charge +3 lies 0.31 eV higher. (+2/0) lies 1.00 eV above the valence-band top and 1.75 eV below the conduction-band bottom. It takes more than one electron at once (negative U), and there the charge +1 lies 0.16 eV higher. (0/−1) lies 1.70 eV above the valence-band top and 1.05 eV below the conduction-band bottom. (−1/−2) lies 2.41 eV above the valence-band top and 0.34 eV below the conduction-band bottom.", "Counting from the valence-band top, the study from r²SCAN+rVV10's energies, in the same gap, has (+4/+2) at 0.40 eV; (+2/0) at 0.93 eV; (0/−1) at 1.73 eV; (−1/−2) at 2.46 eV.", "At a charge of −2, it has 3 Mg at 2.67 Å and 1 Cd at 2.68 Å, where Te had 3 Mg at 2.79 Å and 1 Cd at 2.83 Å, and lies 0.3 Å off the site. At a charge of −1, with one unpaired electron and 53% of the atoms' spin on one Sn, it has 1 Cd at 2.71 Å and 3 Mg at 2.72 to 2.80 Å, where Te had 3 Mg at 2.79 Å and 1 Cd at 2.83 Å. At a charge of 0, with two unpaired electrons and 54% of the atoms' spin on one Sn, it has 1 Cd at 2.75 Å and 3 Mg at 2.87 to 2.95 Å, where Te had 3 Mg at 2.79 Å and 1 Cd at 2.83 Å. At a charge of +2, it has 1 Cd at 2.83 Å, 2 Te at 2.91 Å and 1 Mg at 3.10 Å, where Te had 3 Mg at 2.79 Å and 1 Cd at 2.83 Å (of which 2 Mg are now 4.62 to 4.69 Å away), and lies 2.0 Å off the site, and one Cd atom has moved 2.2 Å off its site. At a charge of +4, it has 3 Te at 2.95 Å and 1 Mg at 3.33 Å, where Te had 3 Mg at 2.79 Å and 1 Cd at 2.83 Å (of which 2 Mg are now 4.61 Å away and 1 Cd is now 4.50 Å away), and lies 2.2 Å off the site, and one Mg atom has moved 2.7 Å away from the defect's site.", "The defect's own relaxation in HSE06 gained 0.02 eV at +4, 0.02 eV at +3, 0.02 eV at +2, 0.02 eV at +1, 0.00 eV at 0, 0.00 eV at −1 and 0.01 eV at −2.", "The following capture's numbers are only for information, and aren't settled, since one of its two states isn't counted as stable. At a charge of +2 the defect can capture an electron from the conduction-band bottom, which frees 1.59 eV. The atoms then rearrange, by 27.5 amu^½ Å in mass-weighted distance, and give 0.91 eV to phonons, so the emission peaks at 0.68 eV. Of that relaxation, 0.07 eV is the correction for the cell's size, mostly for the ions' polarisation beyond it. The motion and its forces are only those within the cell. An atom moves by 1.5 Å or more, even to the nearest copy of the final structure. Any error in HSE06's gap passes into these energies. So this capture's relaxation may include a step from one well to another, which one pair of parabolas doesn't describe, and no phonon energy, Huang–Rhys factor, barrier or width is given. This capture is at the level (+2/+1), 1.16 eV above the valence-band top and 1.59 eV below the conduction-band bottom. That isn't among the levels above, since the state at a charge of +1 misses being stable by 0.16 eV where it comes nearest. In that state, with one unpaired electron and 56% of the atoms' spin on one Sn, it has 1 Cd at 2.76 Å, 2 Mg at 2.99 to 3.02 Å and 1 Te at 3.07 Å, where Te had 3 Mg at 2.79 Å and 1 Cd at 2.83 Å (of which 1 Mg is now 3.67 Å away), and lies 1.0 Å off the site, and one Cd atom has moved 1.0 Å off its site.", "HSE06 often makes so wide a gap too narrow, by a few tenths of an eV or, in the widest, by over 2 eV, so levels may lie further from one edge or both than is given, and one just inside the true gap may be missed."], "on DD-RSH-CAM": ["Our DFT code then relaxed the perfect cell and eight of the defect's structures in DD-RSH-CAM, on the same lattice but without dispersion forces. The perfect cell's atoms moved by up to 0.01 Å, which gained 0.00 eV, and the defect's structures were given the same moves beforehand. The valence-band top and the gap of 3.36 eV are DD-RSH-CAM's by our DFT code for the crystal's own cell, whose atoms were relaxed likewise, but on a k-mesh and with its symmetry kept. That narrowed the gap by 0.01 eV. DD-RSH-CAM's share of exact exchange falls from 100% at short range to 18% at long range, which is the inverse of the crystal's electronic permittivity, and is half way between at 0.4 Å.", "At each structure's end our DFT code searched for a lower electronic state, with the net spin free. The atoms were held in that search, so it can miss a state that is lower only once they have moved. For the states that count it found none more than 0.03 eV lower.", "With r²SCAN+rVV10, VASP also relaxed the states that are stable or nearly so in a larger supercell, of 96 atoms whose images lie 15.8 Å apart, and corrected them likewise. That changed their energies by −0.46 eV at +4, +0.01 eV at +3, −0.06 eV at +2, +0.01 eV at +1, −0.01 eV at 0, 0.00 eV at −1 and +0.02 eV at −2. DD-RSH-CAM wasn't run in that cell, and its energies at those charges are given the same changes. A still larger cell might move a level by up to as much again, either way. Any other charge takes the change of the nearest one that was repeated, or of that one's earlier structure where the larger cell chose another.", "As the Fermi level rises through the gap, the defect's charge goes from +4 to +2, then 0, then −1, then −2. (+4/+2) lies 0.76 eV above the valence-band top and 2.60 eV below the conduction-band bottom. It takes more than one electron at once (negative U), and there the charge +3 lies 0.29 eV higher. (+2/0) lies 1.30 eV above the valence-band top and 2.05 eV below the conduction-band bottom. It takes more than one electron at once (negative U), and there the charge +1 lies 0.17 eV higher. (0/−1) lies 2.03 eV above the valence-band top and 1.32 eV below the conduction-band bottom. (−1/−2) lies 2.75 eV above the valence-band top and 0.60 eV below the conduction-band bottom.", "Counting from the valence-band top, the study from r²SCAN+rVV10's energies, in HSE06's gap of 2.8 eV, has (+4/+2) at 0.40 eV; (+2/0) at 0.93 eV; (0/−1) at 1.73 eV; (−1/−2) at 2.46 eV. That puts (+4/+2) 2.35 eV, (+2/0) 1.82 eV, (0/−1) 1.03 eV and (−1/−2) 0.30 eV below HSE06's conduction-band bottom.", "At a charge of −2, it has 3 Mg at 2.68 Å and 1 Cd at 2.69 Å, where Te had 3 Mg at 2.78 Å and 1 Cd at 2.84 Å, and lies 0.3 Å off the site. At a charge of −1, with one unpaired electron and 54% of the atoms' spin on one Sn, it has 3 Mg at 2.72 to 2.81 Å and 1 Cd at 2.72 Å, where Te had 3 Mg at 2.78 Å and 1 Cd at 2.84 Å. At a charge of 0, with two unpaired electrons and 54% of the atoms' spin on one Sn, it has 1 Cd at 2.79 Å and 3 Mg at 2.89 to 2.97 Å, where Te had 3 Mg at 2.78 Å and 1 Cd at 2.84 Å. At a charge of +2, it has 1 Cd at 2.85 Å, 2 Te at 2.89 Å and 1 Mg at 3.10 Å, where Te had 3 Mg at 2.78 Å and 1 Cd at 2.84 Å (of which 2 Mg are now 4.65 to 4.71 Å away), and lies 2.0 Å off the site, and one Cd atom has moved 2.2 Å off its site. At a charge of +4, it has 3 Te at 2.94 Å and 1 Mg at 3.33 Å, where Te had 3 Mg at 2.78 Å and 1 Cd at 2.84 Å (of which 2 Mg are now 4.61 Å away and 1 Cd is now 4.49 Å away), and lies 2.2 Å off the site, and one Mg atom has moved 2.7 Å away from the defect's site.", "The defect's own relaxation in DD-RSH-CAM gained 0.02 eV at +4, 0.02 eV at +3, 0.03 eV at +2, 0.02 eV at +1, 0.01 eV at 0, 0.01 eV at −1 and 0.01 eV at −2.", "The following capture's numbers are only for information, and aren't settled, since one of its two states isn't counted as stable. At a charge of +2 the defect can capture an electron from the conduction-band bottom, which frees 1.88 eV. The atoms then rearrange, by 27.7 amu^½ Å in mass-weighted distance, and give 0.96 eV to phonons, so the emission peaks at 0.92 eV. Of that relaxation, 0.07 eV is the correction for the cell's size, mostly for the ions' polarisation beyond it. The motion and its forces are only those within the cell. An atom moves by 1.5 Å or more, even to the nearest copy of the final structure. Any error in DD-RSH-CAM's gap passes into these energies. So this capture's relaxation may include a step from one well to another, which one pair of parabolas doesn't describe, and no phonon energy, Huang–Rhys factor, barrier or width is given. This capture is at the level (+2/+1), 1.47 eV above the valence-band top and 1.88 eV below the conduction-band bottom. That isn't among the levels above, since the state at a charge of +1 misses being stable by 0.17 eV where it comes nearest. In that state, with one unpaired electron and 56% of the atoms' spin on one Sn, it has 1 Cd at 2.78 Å, 2 Mg at 2.99 to 3.02 Å and 1 Te at 3.07 Å, where Te had 3 Mg at 2.78 Å and 1 Cd at 2.84 Å (of which 1 Mg is now 3.69 Å away), and lies 1.0 Å off the site, and one Cd atom has moved 1.0 Å off its site."]}, "run_times": ["HSE06 single point, with a search for lower states, in our DFT code, 2 runs (48 atoms): 160 to 288 s each on 8 vCPUs (AMD EPYC, Intel Xeon).", "HSE06 relaxation, with a search for lower states, in our DFT code, 9 runs (48 atoms): 78 to 1,056 s each on 8 vCPUs (AMD EPYC, Intel Xeon).", "HSE06 band edges of the host in our DFT code (8 atoms): 6 s on 16 vCPUs (AMD EPYC).", "HSE06 relaxation of the host's own cell in our DFT code (8 atoms): 12 s on 8 vCPUs (Intel Xeon).", "HSE06 band edges of the host in our DFT code (8 atoms): 13 s on 8 vCPUs (Intel Xeon).", "DD-RSH-CAM single point, with a search for lower states, in our DFT code, 2 runs (48 atoms): 216 to 293 s each on 8 vCPUs (AMD EPYC).", "DD-RSH-CAM relaxation, with a search for lower states, in our DFT code, 9 runs (48 atoms): 153 to 2,271 s each on 8 vCPUs (AMD EPYC, Intel Xeon).", "DD-RSH-CAM band edges of the host in our DFT code (8 atoms): 9 s on 16 vCPUs (AMD EPYC).", "DD-RSH-CAM relaxation of the host's own cell in our DFT code (8 atoms): 51 s on 8 vCPUs (Intel Xeon).", "DD-RSH-CAM band edges of the host in our DFT code (8 atoms): 52 s on 8 vCPUs (Intel Xeon).", "HSE06 single point of a reference in our DFT code, 2 runs (2 to 3 atoms): 12 to 22 s each on 8 vCPUs (AMD EPYC).", "r²SCAN+rVV10 single point, with a search for lower states, in our DFT code, 6 runs (48 atoms): 43 to 137 s each on 8 vCPUs (AMD EPYC, Intel Xeon).", "r²SCAN+rVV10 single point of a reference in our DFT code, 2 runs (2 to 3 atoms): 8 to 12 s each on 8 vCPUs (AMD EPYC).", "G₀W₀ of the host in our DFT code (8 atoms): 9 s on 16 vCPUs (AMD EPYC).", "G₀W₀ of a doped supercell in our DFT code, 3 runs (48 atoms): 103 to 367 s each on 16 vCPUs (AMD EPYC, Intel Xeon)."]}